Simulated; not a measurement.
{"formula": "RbMnIO6", "space_group": "P312", "property": "magnetic ordering temperature, exchange couplings and magnons", "method": {"name": "r²SCAN fit to collinear orders' energies, with a classical Monte Carlo", "program": "The DFT code and UppASD 6.0.2", "known_error": "On insulators in our tests, it came within a quarter of the measured ordering temperature for 8 of 17, and was mostly too high."}, "notes": ["These values belong to the calculated collinear order, which may well not be the real one, and another order would have others.", "The couplings are from the energies of collinear orders, with the relaxed crystal held. 16 runs were made, in cells of up to 36 atoms. The k-meshes have 18 to 48 points.", "The model leaves out anisotropy, which can hold a collinear order against a small gain.", "The Curie–Weiss temperature is much rougher than an ordering temperature, and can have the wrong sign where couplings compete.", "A coupling's neighbours are the number of such pairs that an atom of its first site has, on average.", "With the same couplings, quantum spins S would have mean-field and Curie–Weiss temperatures (S + 1)/S times as large as these classical ones.", "For Cr, Mn, Fe and Ni, r²SCAN's couplings are about 1.2 to 2.2 times too strong (judging by Alaei et al., arXiv:2504.15764). Classical spins order too low, which partly hides that in the temperature.", "The values leave out spin–orbit coupling.", "The remaining notes are on the crystal's structure and ground state.", "r²SCAN can choose the wrong magnetic order, or give one to a crystal that really has none."], "caution": "Some of these results are doubtful; see the notes after them.", "values": {"neel_temperature_K": null, "mean_field_temperature_K": null, "curie_weiss_temperature_K": -20, "model_keeps_the_order": false, "magnon_bandwidth_meV": null, "mean_spins_with_what_they_induce_μB": {"Mn": 3.0}, "chief_couplings": [{"pair": "Mn–Mn", "distance_Å": 5.03, "neighbours": 6, "spins": "67% opposed", "J_meV": -0.84}, {"pair": "Mn–Mn", "distance_Å": 8.72, "neighbours": 6, "spins": "67% opposed", "J_meV": -0.02}]}, "structure": {"cell": {"a": 5.033, "c": 6.413}, "sites": [["Rb", "1a", 0, 0, 0], ["Mn", "1d", "1/3", "2/3", 0.5], ["I", "1f", "2/3", "1/3", 0.5], ["O", "6l", 0.3813, 0.0019, 0.6654]], "relaxed_in": "r²SCAN", "starting_structure": "a calculated one, made by putting other elements into a structure from the Materials Project or the Crystallography Open Database and relaxing it with the learned potential PET-OMat"}, "ground_state": {"method": "r²SCAN", "program": "dft", "energy_above_hull_meV_per_atom": 0, "magnetic_order": "antiferromagnetic"}, "notes_on_the_results": {"notes": ["They are fitted to E = −Σ J e·e over pairs of unit vectors, so a positive J favours parallel spins. There are 5 couplings, out to 8.7 Å, which take in those of longer bonds. Of the couplings, 3 are too small to tell from none, and taken as none. The fit misses the energies by 0.02 meV per spin, where those energies span 3.5 meV per spin.", "All of one atom's couplings add up to: Mn +1.72 meV. In such a sum each counts as positive where it favours this order. In the model, parallel spins lie 3.4 meV per spin above this order, with the structure held.", "Cooled in UppASD, the model ends in a spiral or canted state, 0.33 meV per spin below this order. That gain is 27.7% of the cooled state's energy. In that state the Mn–Mn pairs at 5.03 Å that are parallel in this order have a mean cosine of −0.50, and the Mn–Mn pairs at 5.03 Å that are opposed in this order have a mean cosine of −0.50.", "In a classical Monte Carlo (UppASD) the cooled state orders at 2.6 K, against 9.2 K in mean field. Since that state isn't the collinear order that was calculated, neither of its temperatures is given as a value. In one direction its order has next to no stiffness, since its layers or chains are hardly coupled or since couplings cancel, and a lone layer or chain of such spins never quite orders. So the Monte Carlo's figure is only an estimate: the temperature at which the order spreads across the finite sample that was simulated, or across one of its layers. Whether and where the real crystal orders would depend on its anisotropy and on quantum fluctuations, which are left out.", "The remaining notes are on the crystal's structure and ground state.", "Without a U, the gap in r²SCAN of a compound with moments on an open d shell can be several times too narrow."]}, "run_times": {"this_property": ["r²SCAN single point, 6 runs (18 atoms, spin-polarised): from 15 s (48 k-points) to 39 s (36 k-points) on 4 vCPUs (Intel Xeon), summing to 2.7 min.", "r²SCAN single point, 10 runs (36 atoms, spin-polarised): from 10 s (24 k-points) to 27 s (18 k-points) on 16 vCPUs, summing to 3.3 min.", "UppASD, classical Heisenberg Monte Carlo temperature scan with the model's ground state (2 spins and 12 couplings per cell, supercells of some thousands of spins): 83 s on 16 vCPUs (AMD EPYC).", "Together these used 86 vCPU-minutes."]}}